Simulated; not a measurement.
{"formula": "YP5O14", "space_group": "C2/c", "property": "point defect", "of": {"defect": "F on O's site", "site": ["O", "8f", 0.0769, 0.0655, 0.087]}, "method": {"name": "HSE06 supercell at one k-point, with the atoms held where r²SCAN left them after a search in PBEsol, and corrected for its size", "program": "VASP 6.6.1, with our DFT code for the band gap and the permittivities, and pydefect 0.10.1 for the correction"}, "notes": ["Charges from +1 to −1 were calculated, in a supercell of 80 atoms whose images lie 9.1 Å apart. There, at one mean-value k-point, away from Γ, VASP relaxed 13 defect structures with PBEsol, and then, with r²SCAN, the best at each charge that the defect held. A relaxation stops, often at its first step in the second functional, once it is predicted to gain under 4 meV more in the first or 8 meV in the second, and that gain is counted. One that runs out of steps may have up to 50 meV left. The size correction (after Kumagai and Oba) uses a static permittivity of 5.6 to 6.1 by axis. Of three sites it is on the one that is lowest at a charge of +1, by 0.15 and 1.67 eV in PBEsol. Its other charges were started only there, and on another site its levels may differ. Of the 14 sites that O has, only three were calculated.", "Only the nearest neighbours are listed, so longer bonds may be left out.", "The remaining notes are on the crystal's structure and ground state.", "The gap in r²SCAN is typically 20 to 30% too narrow, by our tests."], "caution": "Some of these results are doubtful; see the notes after them.", "values": {"host_band_gap_eV": 7.5, "stable_charges": [1, -1], "transition_levels": [{"charges": "+1/-1", "above_valence_band_eV": 4.44, "below_conduction_band_eV": 3.06}]}, "structure": {"cell": {"a": 12.919, "b": 12.791, "c": 12.467, "beta": 91.43}, "sites": [["Y", "4e", 0, 0.0201, 0.25], ["Y", "4e", 0, 0.4684, 0.25], ["P", "8f", 0.0239, 0.3486, 0.5336], ["P", "8f", 0.146, 0.034, 0.9996], ["P", "8f", 0.1488, 0.1683, 0.6029], ["P", "8f", 0.1779, 0.2483, 0.2605], ["P", "8f", 0.1823, 0.3632, 0.8906], ["O", "8f", 0.0239, 0.3983, 0.4273], ["O", "8f", 0.0602, 0.4028, 0.6327], ["O", "8f", 0.0769, 0.0655, 0.087], ["O", "8f", 0.0855, 0.2393, 0.5223], ["O", "8f", 0.0899, 0.1287, 0.693], ["O", "8f", 0.0918, 0.3019, 0.9437], ["O", "8f", 0.113, 0.038, 0.8863], ["O", "8f", 0.1161, 0.1549, 0.2844], ["O", "8f", 0.1291, 0.3491, 0.2322], ["O", "8f", 0.1527, 0.4516, 0.8219], ["O", "8f", 0.1935, 0.0822, 0.5273], ["O", "8f", 0.2419, 0.2731, 0.8348], ["O", "8f", 0.2441, 0.2375, 0.636], ["O", "8f", 0.2496, 0.3966, 0.9916]], "relaxed_in": "r²SCAN", "starting_structure": "a calculated one from the Materials Project"}, "ground_state": {"method": "r²SCAN", "program": "our DFT code", "energy_above_hull_meV_per_atom": 0, "magnetic_order": "none"}, "notes_on_the_results": {"notes": ["VASP then ran HSE06 on three of the defect's structures and on the perfect cell, with the atoms held. Those are the states that were stable in r²SCAN or might become so, and the hybrid hasn't tested any other charge. The valence-band top is the perfect cell's highest level, moved by r²SCAN's step from its k-point to the true top, and the gap of 7.5 eV is HSE06's by our DFT code.", "As the Fermi level rises through the gap, the defect's charge goes from +1 to −1. (+1/−1) lies 4.44 eV above the valence-band top and 3.06 eV below the conduction-band bottom. It takes more than one electron at once (negative U), and there the charge 0 lies 0.91 eV higher.", "Counting from the valence-band top, the study from r²SCAN's energies, in the same gap, has (+1/−1) at 4.34 eV.", "At a charge of +1, it has 1 P at 1.55 Å, where O had 1 P at 1.48 Å, and lies 0.3 Å off the site. At a charge of −1, it has 1 Y at 2.06 Å, where O had 1 P at 1.48 Å (of which 1 P is now 3.26 Å away), and lies 0.4 Å off the site, and one P atom has moved 1.4 Å away from the defect's site.", "HSE06 often makes so wide a gap too narrow, by a few tenths of an eV or, in the widest, by over 2 eV, so levels may lie further from one edge or both than is given, and one just inside the true gap may be missed."], "on_the_method": {"known_error": "Twenty donors' levels were 0.13 eV from measured ones on average, but the eight deeper than 0.1 eV were 0.3 off and the worst 1.2."}}, "run_times": {"this_property": ["Our DFT code, r²SCAN single point (80 atoms, 12 k-points): 15 s on 16 vCPUs (AMD EPYC).", "Our DFT code, HSE06 single point with band energies (80 atoms, 9 k-points, bands at 1 k-point): 5.8 min on 32 vCPUs (AMD EPYC).", "Our DFT code, r²SCAN single point with band energies (80 atoms, 30 k-points, bands at 4 k-points): 22 s on 16 vCPUs (AMD EPYC).", "Our DFT code, r²SCAN DFPT Γ-point phonons, permittivity and Born charges with their ground state (80 atoms, 12 k-points, further k-points of its own for the field's response): 7.9 min on 16 vCPUs (AMD EPYC).", "pydefect, finite-size charge corrections, 14 runs: 2 to 3 s each on 4 vCPUs, summing to 29 s.", "Its runs, timed or not, include those on the perfect crystal, and the semilocal search for the defect's structures."]}}